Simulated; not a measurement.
{"formula": "AgMnPdO4", "space_group": "Imma", "property": "infrared spectrum", "method": {"name": "r²SCAN+U (U = 1.7 eV on Mn), from the harmonic vibrations at Γ and the Born charges, with those charges from Berry phases, and with the electronic permittivity in HSE06", "program": "dft", "known_error": "In our tests of r²SCAN on 200 measured infrared and Raman lines of 41 crystals, half of the frequencies were within 1.6% and nine in ten within 7%, soft ones worst, but no intensity was compared with a measurement; none of those tests was on a magnet."}, "notes": ["In our tests HSE06's electronic permittivity was 5% below the measured one in MnO, and 7 to 25% below PBEsol+U's in four oxides.", "By symmetry, the optical modes are 5Ag + 2B1g + 4B2g + 4B3g, seen in Raman spectra alone; 8B1u + 6B2u + 6B3u, seen in infrared spectra alone; and 4Au, seen in neither.", "Only a few kinds of bond are examined in naming a mode's motion, so it may also stretch others.", "The lines are at their harmonic, transverse frequencies. Stability away from Γ wasn't calculated. Intensities are areas, averaged over directions and for a mole of the formula as it's written. A relative one has the largest as 100, and is null where symmetry forbids the line. Brackets give the direction of the field that is absorbed. Only the main shares of the kinetic energy are given.", "The remaining notes are on the crystal's structure and ground state.", "In our tests on oxides, the gap in r²SCAN with a U missed measured ones by 0.5 eV on average, and was about as often too wide as too narrow.", "r²SCAN+U can choose the wrong magnetic order, or give one to a crystal that really has none."], "structure": {"cell": {"a": 5.892, "b": 6.247, "c": 9.224}, "sites": [["Ag", "4e", 0, 0.25, 0.6482], ["Mn", "4c", 0.25, 0.25, 0.25], ["Pd", "4a", 0, 0, 0], ["O", "8h", 0, 0.0461, 0.219], ["O", "8i", 0.2189, 0.25, 0.0096]], "relaxed_in": "r²SCAN+U (U = 1.7 eV on Mn)", "starting_structure": "a calculated one from the Alexandria database"}, "values": {"infrared_active_lines": 20, "strongest_line_cm-1": 478, "its_intensity_km_per_mol": 1328, "total_intensity_km_per_mol": 4193, "highest_polar_longitudinal_frequency_cm-1": 604, "lines": [{"frequency_cm-1": 82, "symmetry": "B2g", "relative_intensity": null, "raman_active": true, "kinetic_energy": "Ag 97%"}, {"frequency_cm-1": 99, "symmetry": "B3g", "relative_intensity": null, "raman_active": true, "kinetic_energy": "Ag 98%"}, {"frequency_cm-1": 103, "symmetry": "Ag", "relative_intensity": null, "raman_active": true, "kinetic_energy": "Ag 96%"}, {"frequency_cm-1": 104, "symmetry": "B3u (∥ a)", "relative_intensity": 0, "raman_active": false, "kinetic_energy": "Ag 62%, Mn 21%"}, {"frequency_cm-1": 106, "symmetry": "B2u (∥ b)", "relative_intensity": 1, "raman_active": false, "kinetic_energy": "Ag 60%, Pd 29%"}, {"frequency_cm-1": 128, "symmetry": "B1u (∥ c)", "relative_intensity": 0, "raman_active": false, "kinetic_energy": "Ag 64%, Pd 16%"}, {"frequency_cm-1": 133, "symmetry": "B3u (∥ a)", "relative_intensity": 2, "raman_active": false, "kinetic_energy": "Mn 67%, Pd 21%"}, {"frequency_cm-1": 149, "symmetry": "B2u (∥ b)", "relative_intensity": 1, "raman_active": false, "kinetic_energy": "Pd 55%, O 23%, Mn 21%"}, {"frequency_cm-1": 174, "symmetry": "Au", "relative_intensity": null, "raman_active": false, "kinetic_energy": "Pd 55%, Mn 23%, O 22%"}, {"frequency_cm-1": 215, "symmetry": "B1u (∥ c)", "relative_intensity": 8, "raman_active": false, "kinetic_energy": "Mn 67%, Pd 28%"}, {"frequency_cm-1": 231, "symmetry": "B3u (∥ a)", "relative_intensity": 14, "raman_active": false, "kinetic_energy": "Mn 68%"}, {"frequency_cm-1": 256, "symmetry": "Au", "relative_intensity": null, "raman_active": false, "kinetic_energy": "Mn 66%, Pd 25%"}, {"frequency_cm-1": 279, "symmetry": "B2u (∥ b)", "relative_intensity": 0, "raman_active": false, "kinetic_energy": "Pd 43%, Mn 35%"}, {"frequency_cm-1": 286, "symmetry": "B1g", "relative_intensity": null, "raman_active": true, "kinetic_energy": "O 100%", "motion": "stretches Mn–O"}, {"frequency_cm-1": 298, "symmetry": "B2g", "relative_intensity": null, "raman_active": true, "kinetic_energy": "O 99%", "motion": "stretches Mn–O"}, {"frequency_cm-1": 311, "symmetry": "B1u (∥ c)", "relative_intensity": 1, "raman_active": false, "kinetic_energy": "Pd 68%, Mn 21%"}, {"frequency_cm-1": 328, "symmetry": "Ag", "relative_intensity": null, "raman_active": true, "kinetic_energy": "O 97%", "motion": "stretches Mn–O"}, {"frequency_cm-1": 371, "symmetry": "B1u (∥ c)", "relative_intensity": 13, "raman_active": false, "kinetic_energy": "Mn 55%, O 35%", "motion": "stretches Mn–O"}, {"frequency_cm-1": 373, "symmetry": "B3u (∥ a)", "relative_intensity": 1, "raman_active": false, "kinetic_energy": "O 86%", "motion": "stretches Mn–O"}, {"frequency_cm-1": 394, "symmetry": "B3g", "relative_intensity": null, "raman_active": true, "kinetic_energy": "O 99%", "motion": "stretches Mn–O"}, {"frequency_cm-1": 421, "symmetry": "B1u (∥ c)", "relative_intensity": 0, "raman_active": false, "kinetic_energy": "O 57%, Pd 23%, Mn 20%"}, {"frequency_cm-1": 449, "symmetry": "B2g", "relative_intensity": null, "raman_active": true, "kinetic_energy": "O 100%"}, {"frequency_cm-1": 451, "symmetry": "Au", "relative_intensity": null, "raman_active": false, "kinetic_energy": "O 78%, Pd 21%", "motion": "stretches Pd–O"}, {"frequency_cm-1": 464, "symmetry": "B3g", "relative_intensity": null, "raman_active": true, "kinetic_energy": "O 99%", "motion": "stretches Pd–O"}, {"frequency_cm-1": 465, "symmetry": "Ag", "relative_intensity": null, "raman_active": true, "kinetic_energy": "O 100%", "motion": "stretches Pd–O"}, {"frequency_cm-1": 469, "symmetry": "B1g", "relative_intensity": null, "raman_active": true, "kinetic_energy": "O 100%", "motion": "stretches Pd–O"}, {"frequency_cm-1": 469, "symmetry": "B2u (∥ b)", "relative_intensity": 25, "raman_active": false, "kinetic_energy": "O 77%", "motion": "stretches Pd–O"}, {"frequency_cm-1": 475, "symmetry": "B1u (∥ c)", "relative_intensity": 65, "raman_active": false, "kinetic_energy": "O 84%", "motion": "stretches Pd–O"}, {"frequency_cm-1": 475, "symmetry": "Au", "relative_intensity": null, "raman_active": false, "kinetic_energy": "O 90%", "motion": "stretches Mn–O"}, {"frequency_cm-1": 478, "symmetry": "B2u (∥ b)", "relative_intensity": 100, "raman_active": false, "kinetic_energy": "O 76%, Pd 24%", "motion": "stretches Pd–O"}, {"frequency_cm-1": 482, "symmetry": "B3u (∥ a)", "relative_intensity": 72, "raman_active": false, "kinetic_energy": "O 77%, Mn 18%", "motion": "stretches Mn–O"}, {"frequency_cm-1": 504, "symmetry": "B2g", "relative_intensity": null, "raman_active": true, "kinetic_energy": "O 99%", "motion": "stretches Mn–O"}, {"frequency_cm-1": 511, "symmetry": "B3g", "relative_intensity": null, "raman_active": true, "kinetic_energy": "O 100%", "motion": "stretches Pd–O"}, {"frequency_cm-1": 538, "symmetry": "Ag", "relative_intensity": null, "raman_active": true, "kinetic_energy": "O 99%"}, {"frequency_cm-1": 559, "symmetry": "B2u (∥ b)", "relative_intensity": 2, "raman_active": false, "kinetic_energy": "O 80%, Mn 15%", "motion": "stretches Mn–O"}, {"frequency_cm-1": 573, "symmetry": "B1u (∥ c)", "relative_intensity": 0, "raman_active": false, "kinetic_energy": "O 89%", "motion": "stretches Pd–O"}, {"frequency_cm-1": 576, "symmetry": "Ag", "relative_intensity": null, "raman_active": true, "kinetic_energy": "O 100%"}, {"frequency_cm-1": 577, "symmetry": "B3u (∥ a)", "relative_intensity": 9, "raman_active": false, "kinetic_energy": "O 82%, Pd 17%", "motion": "stretches Pd–O"}, {"frequency_cm-1": 593, "symmetry": "B1u (∥ c)", "relative_intensity": 0, "raman_active": false, "kinetic_energy": "O 96%"}]}, "ground_state": {"method": "r²SCAN+U", "program": "dft", "energy_above_hull_meV_per_atom": 63, "magnetic_order": "antiferromagnetic"}, "notes_on_the_results": {"notes": ["The Born charges, as means over directions and each element's atoms, are 1.02 for Ag, 3.41 for Mn, 2.72 for Pd and −1.79 for O. A line's dipole needn't follow from the mean Born charges, since their principal values run from 1.64 to 6.35 for Mn, from 0.97 to 5.59 for Pd and from −3.08 to −0.63 for O."]}, "run_times": {"this_property": ["r²SCAN+U finite-difference Γ-point phonons with their ground state (14 atoms, 144 k-points, spin-polarised): 8.8 min on 16 vCPUs (AMD EPYC).", "r²SCAN+U single point with Berry-phase polarisation, 16 runs (14 atoms, 7×7×7 k-mesh, spin-polarised): 29 s to 1.9 min each on 16 vCPUs (Intel Xeon), summing to 17 min.", "HSE06 single point (14 atoms, 48 k-points, spin-polarised): 3.8 min on 16 vCPUs (Intel Xeon).", "HSE06 DFPT permittivity and Born charges with their ground state (14 atoms, 48 k-points, further k-points of its own for the field's response, spin-polarised): 10 min on 32 vCPUs (Intel Xeon).", "Together these used 13 vCPU-hours."]}}